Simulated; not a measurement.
{"formula": "Cd4Al6O12S", "space_group": "I-43m", "property": "Seebeck coefficient against doping and temperature", "of": {"carriers": "holes"}, "method": {"name": "Boltzmann equation at a constant relaxation time, on HSE06's bands with spin–orbit coupling", "program": "The DFT code and BoltzTraP2 26.3.1", "known_error": "In our only tests with gaps over 1 eV in r²SCAN, on three oxides and TiCoSb, whose gaps reach 2.2 eV, it fell short of all 14 measured coefficients, typically by a third. Our tests had bands that were fitted to HSE06's levels at fewer k-points."}, "notes": ["Each mass is that of one parabolic band with as many holes and the same conductivity or Seebeck coefficient.", "While one sign of carrier conducts, the coefficient depends on how the relaxation time changes with energy, and not on its length. The second set of values has scattering in proportion to the density of states, which in doped crystals missed measurements by more, nearly always falling short, and sometimes had the wrong sign.", "Doping only moves the Fermi level in the static crystal's bands, which is crude at 10²¹ per cm³. Phonon drag and polarons are left out, and whether the crystal can be so doped or so heated isn't calculated.", "The remaining notes are on the crystal's structure and ground state.", "The gap in r²SCAN is typically 20 to 30% too narrow, by our tests."], "caution": "Some of these results are doubtful; see the notes after them.", "values": {"net_doping_per_cm3": [1e+18, 1e+19, 1e+20, 1e+21], "seebeck_coefficient_microvolt_per_K": {"300 K": [844, 646, 447, 247], "600 K": [883, 685, 486, 287], "900 K": [918, 719, 521, 322]}, "seebeck_coefficient_with_scattering_by_density_of_states_microvolt_per_K": {"300 K": [899, 700, 502, 306], "600 K": [928, 730, 531, 331], "900 K": [952, 754, 555, 356]}, "conductivity_over_relaxation_time_1e18_per_ohm_m_s": {"300 K": [0.0013, 0.013, 0.13, 1.3], "600 K": [0.00096, 0.0096, 0.095, 0.93], "900 K": [0.00085, 0.0085, 0.085, 0.84]}, "fermi_level_below_the_valence_band_top_eV": {"300 K": [-0.22, -0.16, -0.1, -0.03], "600 K": [-0.46, -0.34, -0.22, -0.1], "900 K": [-0.71, -0.53, -0.36, -0.17]}, "conductivity_mass_in_electron_masses": {"300 K": [21, 21, 21, 22], "600 K": [29, 29, 30, 30], "900 K": [33, 33, 33, 34]}, "seebeck_mass_in_electron_masses": {"300 K": [15, 15, 15, 14], "600 K": [10, 10, 10, 9.9], "900 K": [8.9, 8.9, 8.9, 8.7]}, "highest_power_factor_over_relaxation_time_1e10_W_per_m_K2_s": {"300 K": 7.7, "600 K": 7.7, "900 K": 8.7}, "doping_at_that_power_factor_per_cm3": {"300 K": 1e+21, "600 K": 1e+21, "900 K": 1e+21}, "seebeck_coefficient_at_that_power_factor_microvolt_per_K": {"300 K": 247, "600 K": 287, "900 K": 322}, "gap_of_these_bands_eV": 4.35}, "structure": {"cell": {"a": 8.843}, "sites": [["Cd", "8c", 0.1659, 0.1659, 0.1659], ["Al", "12d", 0.25, 0.5, 0], ["O", "24g", 0.1404, 0.1404, 0.4126], ["S", "2a", 0, 0, 0]], "relaxed_in": "r²SCAN", "starting_structure": "a calculated one from the Materials Project"}, "ground_state": {"method": "r²SCAN", "program": "dft", "energy_above_hull_meV_per_atom": 0, "magnetic_order": "none"}, "notes_on_the_results": {"notes": ["The holes are so heavy that they may hop rather than move in bands, which the calculation assumes.", "HSE06's levels were calculated at every k-point. A rough fit to them, from r²SCAN's bands, served only to choose the first of those k-points.", "The bands have a gap of 4.35 eV, against a gap of 3.36 eV in r²SCAN with spin–orbit coupling.", "Within 0.3 eV of their top, the valence bands have maxima at P (one valley), at P (2 valleys, shared by 2 bands, 0.01 eV lower), at H (one valley, 0.03 eV lower), at Γ (one valley, 0.06 eV lower) and further off at other points. Valleys with a barrier of under 15 meV between them count as one. Where two bands cross, the interpolation can make the crossing look like a valley.", "The sums count the calculated bands' states within 1.2 eV of the band edges, with BoltzTraP2's limit on the Fermi function's argument (fd._FD_XMAX) set to 60. For the second set, our script finds the mean squared velocity at each energy in bins of 0.005 meV, on up to eight randomly shifted k-meshes.", "BoltzTraP2 interpolated the bands from 37 k-points that symmetry leaves distinct, and misses further points near the edges by about 2 meV. As a check, the sums were repeated with those further points in the interpolation, with other random shifts. That changes the given tables of Seebeck coefficients and conductivities by 3% or less, with a coefficient's size taken as at least 86 μV/K and at most 500.", "The highest power factor is sought among the dopings of 10¹⁷ to 10²¹ per cm³ that give the coefficient the carriers' own sign, and leave the Fermi level within 0.5 eV of the gap. At 300, 600 and 900 K it is still rising at one of those limits."]}, "run_times": {"this_property": ["r²SCAN+SOC single point with band energies, 6 runs (23 atoms, 3×3×3 k-mesh): from 7 s (bands at 7 k-points) to 60 s (bands at 59 k-points) on 16 vCPUs, summing to 2.0 min.", "Gaussian-process model of a hybrid's correction to the bands, 4 runs: 1 to 2 s each on 4 vCPUs (AMD EPYC), summing to 7 s.", "HSE06+SOC single point with band energies, 7 runs (23 atoms, 3×3×3 k-mesh, bands at 6 k-points, light settings): 1.7 to 3.8 min each on 32 vCPUs (Intel Xeon), summing to 19 min.", "HSE06+SOC single point with band energies, 3 runs (23 atoms, 3×3×3 k-mesh, light settings): from 12 min (bands at 32 k-points) to 22 min (bands at 31 k-points) on 32 vCPUs (Intel Xeon), summing to 48 min.", "BoltzTraP2, band interpolation and Boltzmann transport, 2 runs (23 atoms, 36 bands): 57 s (37 irreducible k-points) and 57 s (77 irreducible k-points) on 4 vCPUs (AMD EPYC).", "BoltzTraP2, band interpolation and search for valleys (23 atoms, 36 bands, 37 irreducible k-points): 5 s on 4 vCPUs (AMD EPYC).", "Together these used 37 vCPU-hours."]}}